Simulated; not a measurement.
{"formula": "Zn2SnGeN4", "space_group": "I-4", "property": "effective masses", "method": {"name": "r²SCAN without spin–orbit coupling or phonons, as the bare bands' conductivity masses, averaged over each edge's carriers at 300 K", "program": "The DFT code and BoltzTraP2 26.3.1"}, "notes": ["A carrier's mass is the harmonic mean over directions.", "The distance to the next band is the least at one k-point, among the states within 0.1 eV of the edge.", "The remaining notes are on the crystal's structure and ground state.", "The gap in r²SCAN is typically 20 to 30% too narrow, by our tests."], "caution": "Some of these results are doubtful; see the notes after them.", "structure": {"cell": {"a": 4.647, "c": 9.166}, "sites": [["Zn", "2a", 0, 0, 0], ["Zn", "2c", 0, 0.5, 0.25], ["Sn", "2b", 0, 0, 0.5], ["Ge", "2d", 0, 0.5, 0.75], ["N", "8g", 0.2306, 0.2647, 0.8673]], "relaxed_in": "r²SCAN", "starting_structure": "a calculated one from the Open Quantum Materials Database"}, "values": {"electron_mass_mₑ": 0.14, "electron_masses_by_direction_mₑ": {"in the ab plane": 0.14, "along c": 0.14}, "electron_density_of_states_mass_mₑ": 0.13, "effective_density_of_conduction_states_at_300_K_per_cm3": 1.2e+18, "conduction_bottom_at": "Γ", "distance_to_the_next_conduction_band_eV": 2.35, "hole_mass_mₑ": 1.1, "hole_masses_by_direction_mₑ": {"in the ab plane": 1.2, "along c": 1.0}, "hole_density_of_states_mass_mₑ": 3.8, "effective_density_of_valence_states_at_300_K_per_cm3": 1.9e+20, "valence_top_at": "Γ", "distance_to_the_next_valence_band_eV": 0.0}, "ground_state": {"method": "r²SCAN", "program": "dft", "energy_above_hull_meV_per_atom": 15, "magnetic_order": "none"}, "notes_on_the_results": {"notes": ["Three bands meet at the valence top.", "The gap of these bands, 1.16 eV, is well under HSE06's with spin–orbit coupling, 2.03, so a light band's mass is probably too light."], "on_the_method": {"known_error": "These bands' gap is far from HSE06's, which our tests don't cover, and a light band's mass can then be off by a factor of two or more."}}, "run_times": {"this_property": ["r²SCAN single point with band energies, 3 runs (8 atoms, 5×5×5 k-mesh): from 5 s (bands at 1 k-point) to 11 s (bands at 262 k-points) on 4 vCPUs (AMD EPYC), summing to 27 s.", "r²SCAN single point with band energies, 3 runs (8 atoms, 5×5×5 k-mesh): from 6 s (bands at 320 k-points) to 11 s (bands at 289 k-points) on 16 vCPUs (AMD EPYC), summing to 24 s.", "BoltzTraP2, band interpolation and Boltzmann transport (8 atoms, 4 bands, 615 irreducible k-points): 11 s on 4 vCPUs (AMD EPYC).", "Together these used 8.9 vCPU-minutes."]}}